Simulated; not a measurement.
{"material": "NbPt₂ on AlN(0001)", "family": "contacts to nitride semiconductors", "design": {"semiconductor": "AlN", "face": "(0001)", "contact": "NbPt2"}, "name": "NbPt₂ on AlN(0001)", "semiconductor": "AlN", "semiconductor_face": "(0001)", "contact": "NbPt2", "contact_structure": "relaxed from COD 1523673", "contact_space_group": "Immm", "spin": "none, so any magnetic order is left out", "terminating_element": null, "segregated_element": null, "method": "Periodic cells of alternating semiconductor and contact, each with two interfaces and its own orientation of the contact, which takes the strain. The learned potential PET-MAD chose each cell's endings and arrangement. Our DFT code then relaxed all but the semiconductor's middle in r²SCAN (PAW, 480 eV). A barrier joins r²SCAN's Fermi level to the bulk's HSE06 band edges through the electrostatic potential in that middle, with spin–orbit coupling in the valence edge. It is the named face's, and the interface energy is the mean of that face's and the opposite one's. The interface energy is against the bulk semiconductor and the strained contact, whose strain energy is the learned potential's, at the chemical potentials given, and against the pure element for any added atoms. A relaxation has settled once its forces are under 0.12 eV/Å and the next step promises under 0.03 eV, or once they are under 0.35 eV/Å and two steps have gained under 0.03 eV.", "check_against_measurements": {"summary": "This method failed its comparison with measurements on such contacts. Against published electron barriers of 13 contacts on GaN and AlN, it was 1.16 eV off (root mean square), though studies of n-type and p-type layers differ by more than that among themselves. Within one study, the difference between two contacts was 1.00 eV off, which is worse than the 0.42 eV of predicting none. AlGaN₂, BN, most compounds and interface energies are unchecked. That comparison came before the search was made to favour stoichiometric faces, and a rerun of most of its cases was still worse than predicting none. The calculated gaps of GaN and AlN are 3.15 and 5.61 eV, against a measured 3.43 (Liu et al., MRS Proceedings) and 6.02 (Physical Review B 82, 075208, 2010). So these values are this method's, and aren't known to be a real contact's.", "properties": {}}, "notes": ["on this polar face the barrier is rough, as the potential's slope in the semiconductor's middle is followed in a straight line to the face", "every interface is clean and at 0 K; the search lets the outer 3 to 4 Å of each crystal mix, which for a reactive metal can take up most or all of the contact, as that may be only 11 Å thick", "the search is short and can miss the lowest arrangement, and the barriers have no image lowering or band bending", "the k-mesh is shifted to leave out the zone's centre, so states at a band's very edge aren't sampled; a negative barrier means that the Fermi level lies in the band, and its size is rough", "VASP supplied the band edges' small steps from the k-mesh to the true extrema, and the spin–orbit shift", "the search could add or remove outer atoms, so the element that meets the contact needn't be the one that usually ends this face"], "electron_barrier_eV": 2.99, "hole_barrier_eV": 2.62, "hse06_band_gap_eV": 5.61, "interface_energy_J_per_m2": 2.08, "values_are": "means over the cells", "cells_without_a_result": 0, "barrier_standard_error_eV": 0.19, "barrier_standard_error_is": "from the 0.27 eV by which such a contact's cells usually scatter", "chemical_potentials_against_the_elements_eV": {"Al": -1.63, "N": -1.63, "Nb": -1.16, "Pt": -0.58}, "cells": [{"contact_face": "(011)", "contact_strains_percent": [3.0, -1.6], "area_angstrom2": 66.8, "formula": "Al69N64Nb15Pt39", "electron_barrier_eV": 2.96, "hole_barrier_eV": 2.65, "interface_energy_J_per_m2": 2.1, "rough_electron_barrier_at_the_opposite_face_eV": 2.91, "k_mesh": [4, 4, 1], "largest_force_eV_per_angstrom": 0.106, "relaxation_settled": true, "thickest_mixed_layer_angstrom": 0.0, "contact_atoms": 54, "contact_atoms_over_3.6_angstrom_from_the_semiconductors": 31, "structure_from_the_learned_potential": {"lattice_angstrom": [[-6.212, 0.0, 0.0], [3.106, -10.759, 0.0], [-0.546, -2.92, 34.175]], "species": ["Nb", "Nb", "Nb", "Nb", "Nb", "Pt", "Pt", "Pt", "Pt", "Pt", "Pt", "Pt", "Pt", "Pt", "Pt", "Al", "Al", "Al", "Al", "Al", "N", "N", "N", "N", "N", "N", "N", "N", "Al", "Al", "Al", "Al", "Al", "Al", "Al", "Al", "N", "N", "N", "N", "N", "N", "N", "N", "Al", "Al", "Al", "Al", "Al", "Al", "Al", "Al", "N", "N", "N", "N", "N", "N", "N", "N", "Al", "Al", "Al", "Al", "Al", "Al", "Al", "Al", "N", "N", "N", "N", "N", "N", "N", "N", "Al", "Al", "Al", "Al", "Al", "Al", "Al", "Al", "N", "N", "N", "N", "N", "N", "N", "N", "Al", "Al", "Al", "Al", "Al", "Al", "Al", "Al", "N", "N", "N", "N", "N", "N", "N", "N", "Al", "Al", "Al", "Al", "Al", "Al", "Al", "Al", "N", "N", "N", "N", "N", "N", "N", "N", "Al", "Al", "Al", "Al", "Al", "Al", "Al", "Al", "N", "N", "N", "N", "N", "N", "N", "N", "Al", "Al", "Al", "Al", "Al", "Al", "Al", "Al", "Pt", "Pt", "Pt", "Pt", "Pt", "Pt", "Pt", "Pt", "Pt", "Nb", "Nb", "Nb", "Nb", "Nb", "Pt", "Pt", "Pt", "Pt", "Pt", "Pt", "Pt", "Pt", "Pt", "Pt", "Nb", "Nb", "Nb", "Nb", "Nb", "Pt", "Pt", "Pt", "Pt", "Pt", "Pt", "Pt", "Pt", "Pt", "Pt"], "cartesian_positions_angstrom": [[0.928, -5.926, -12.713], [-0.996, -3.715, -12.687], [-3.431, -8.1, -12.616], [-2.889, -1.564, -12.611], [-1.615, -10.221, -12.573], [-0.914, -7.701, -11.531], [-2.831, -5.502, -11.507], [-4.698, -3.378, -11.496], [-0.333, -1.223, -11.487], [0.947, -9.851, -11.477], [-0.308, -5.192, -10.448], [1.578, -7.232, -10.317], [-2.269, -3.033, -10.326], [-4.152, -0.807, -10.117], [-2.816, -9.319, -10.109], [-1.744, -0.682, -9.569], [0.07, -2.853, -9.58], [-0.379, -9.163, -9.556], [-2.178, -6.904, -9.542], [-4.148, -4.817, -9.357], [-3.181, -3.709, -7.858], [1.59, -6.164, -7.828], [-1.599, -6.346, -7.803], [0.015, -3.514, -7.794], [-4.628, -0.917, -7.726], [-3.086, -8.959, -7.719], [-0.009, -8.962, -7.743], [-1.544, -0.872, -7.732], [1.573, -8.041, -7.263], [-0.031, -5.371, -7.258], [-1.621, -2.706, -7.239], [-3.062, -10.751, -7.197], [-4.627, -2.669, -7.146], [-3.12, -0.009, -7.129], [-1.559, -8.115, -7.088], [-3.067, -5.414, -7.058], [-1.545, -8.069, -5.232], [-3.096, -5.386, -5.224], [-4.655, -2.702, -5.264], [1.551, -8.049, -5.324], [-0.015, -5.378, -5.34], [-1.575, -2.706, -5.328], [-3.098, 0.004, -5.252], [0.004, -0.007, -5.278], [-3.119, -8.971, -4.685], [1.536, -6.28, -4.681], [-0.012, -3.589, -4.696], [0.019, -8.963, -4.67], [-1.538, -6.282, -4.652], [-3.108, -3.582, -4.656], [-4.66, -0.893, -4.672], [-1.546, -0.903, -4.686], [-3.106, -8.966, -2.781], [1.553, -6.276, -2.781], [0.0, -3.586, -2.781], [0.0, -8.966, -2.781], [-1.553, -6.276, -2.781], [-3.106, -3.586, -2.781], [-4.659, -0.897, -2.781], [-1.553, -0.897, -2.781], [-1.553, -8.069, -2.193], [-3.106, -5.38, -2.193], [-4.659, -2.69, -2.193], [1.553, -8.069, -2.193], [0.0, -5.38, -2.193], [-1.553, -2.69, -2.193], [-3.106, 0.0, -2.193], [0.0, 0.0, -2.193], [-1.553, -8.069, -0.294], [-3.106, -5.38, -0.294], [-4.659, -2.69, -0.294], [1.553, -8.069, -0.294], [0.0, -5.38, -0.294], [-1.553, -2.69, -0.294], [-3.106, 0.0, -0.294], [0.0, 0.0, -0.294], [-3.106, -8.966, 0.294], [1.553, -6.276, 0.294], [0.0, -3.586, 0.294], [0.0, -8.966, 0.294], [-1.553, -6.276, 0.294], [-3.106, -3.586, 0.294], [-4.659, -0.897, 0.294], [-1.553, -0.897, 0.294], [-3.106, -8.966, 2.193], [1.553, -6.276, 2.193], [0.0, -3.586, 2.193], [0.0, -8.966, 2.193], [-1.553, -6.276, 2.193], [-3.106, -3.586, 2.193], [-4.659, -0.897, 2.193], [-1.553, -0.897, 2.193], [-1.553, -8.069, 2.781], [-3.106, -5.38, 2.781], [-4.659, -2.69, 2.781], [1.553, -8.069, 2.781], [0.0, -5.38, 2.781], [-1.553, -2.69, 2.781], [-3.106, 0.0, 2.781], [0.0, 0.0, 2.781], [-1.555, -8.07, 4.688], [-3.106, -5.38, 4.685], [-4.658, -2.689, 4.684], [1.553, -8.07, 4.69], [0.001, -5.379, 4.689], [-1.552, -2.688, 4.688], [-3.107, 0.0, 4.688], [-0.0, 0.001, 4.687], [-3.107, -8.968, 5.269], [1.555, -6.276, 5.265], [0.003, -3.583, 5.263], [-0.001, -8.966, 5.265], [-1.554, -6.276, 5.262], [-3.106, -3.585, 5.262], [-4.66, -0.897, 5.266], [-1.553, -0.894, 5.267], [-3.103, -3.585, 7.17], [-1.552, -6.276, 7.171], [-0.002, -8.964, 7.178], [-4.662, -0.897, 7.178], [0.006, -3.58, 7.177], [-1.552, -0.89, 7.182], [1.557, -6.276, 7.183], [-3.108, -8.969, 7.187], [-0.003, -5.375, 7.727], [-1.554, -2.688, 7.735], [-3.112, 0.001, 7.748], [-1.554, -8.066, 7.748], [1.548, -8.071, 7.743], [-3.098, -5.372, 7.747], [-4.649, -2.687, 7.756], [-6.209, -0.004, 7.762], [0.001, -5.367, 9.647], [-1.552, -2.682, 9.652], [-3.121, 0.002, 9.664], [-1.56, -8.066, 9.666], [-3.089, -5.378, 9.668], [1.552, -8.07, 9.673], [-4.634, -2.701, 9.68], [-6.199, -0.017, 9.701], [1.577, -6.242, 10.238], [0.014, -3.566, 10.258], [-1.581, -0.908, 10.282], [-3.083, -8.958, 10.288], [-0.045, -8.99, 10.304], [-1.575, -6.296, 10.312], [-3.103, -3.607, 10.34], [-4.639, -0.922, 10.365], [1.323, -7.897, 12.182], [-0.11, -5.443, 12.203], [2.632, -10.387, 12.338], [-1.562, -3.06, 12.37], [-2.945, -0.674, 12.558], [-5.353, -2.083, 12.591], [-1.114, -9.057, 12.796], [-3.884, -4.465, 12.788], [-2.423, -6.767, 12.924], [0.295, -6.84, 14.411], [-1.544, -4.695, 14.413], [-3.343, -2.467, 14.423], [-5.137, -0.247, 14.438], [2.303, -8.861, 14.45], [0.975, -4.29, 15.44], [-0.835, -2.122, 15.433], [-3.402, -6.398, 15.526], [0.424, -10.688, 15.47], [-1.486, -8.529, 15.565], [-0.881, -5.994, 16.763], [-2.734, -3.845, 16.738], [1.01, -8.163, 16.76], [-4.57, -1.703, 16.727], [2.893, -10.325, 16.742], [-2.076, -1.35, 17.876], [-0.841, -9.965, 17.917], [-0.238, -3.479, 17.878], [-2.736, -7.789, 17.935], [1.6, -5.621, 17.904], [-4.006, -3.126, 19.157], [-5.849, -0.988, 19.155], [-2.151, -5.267, 19.152], [1.611, -9.602, 19.137], [-0.274, -7.433, 19.142], [0.371, -4.872, 20.28], [-1.476, -2.733, 20.279], [-3.979, -7.014, 20.278], [-3.324, -0.59, 20.273], [-2.1, -9.176, 20.285]]}, "structure_relaxed_in_r2scan": {"lattice_angstrom": [[-6.212, 0.0, 0.0], [3.106, -10.759, 0.0], [-0.54, -2.911, 34.179]], "species": ["Nb", "Nb", "Nb", "Nb", "Nb", "Pt", "Pt", "Pt", "Pt", "Pt", "Pt", "Pt", "Pt", "Pt", "Pt", "Al", "Al", "Al", "Al", "Al", "N", "N", "N", "N", "N", "N", "N", "N", "Al", "Al", "Al", "Al", "Al", "Al", "Al", "Al", "N", "N", "N", "N", "N", "N", "N", "N", "Al", "Al", "Al", "Al", "Al", "Al", "Al", "Al", "N", "N", "N", "N", "N", "N", "N", "N", "Al", "Al", "Al", "Al", "Al", "Al", "Al", "Al", "N", "N", "N", "N", "N", "N", "N", "N", "Al", "Al", "Al", "Al", "Al", "Al", "Al", "Al", "N", "N", "N", "N", "N", "N", "N", "N", "Al", "Al", "Al", "Al", "Al", "Al", "Al", "Al", "N", "N", "N", "N", "N", "N", "N", "N", "Al", "Al", "Al", "Al", "Al", "Al", "Al", "Al", "N", "N", "N", "N", "N", "N", "N", "N", "Al", "Al", "Al", "Al", "Al", "Al", "Al", "Al", "N", "N", "N", "N", "N", "N", "N", "N", "Al", "Al", "Al", "Al", "Al", "Al", "Al", "Al", "Pt", "Pt", "Pt", "Pt", "Pt", "Pt", "Pt", "Pt", "Pt", "Nb", "Nb", "Nb", "Nb", "Nb", "Pt", "Pt", "Pt", "Pt", "Pt", "Pt", "Pt", "Pt", "Pt", "Pt", "Nb", "Nb", "Nb", "Nb", "Nb", "Pt", "Pt", "Pt", "Pt", "Pt", "Pt", "Pt", "Pt", "Pt", "Pt"], "cartesian_positions_angstrom": [[0.949, -5.929, -12.719], [-0.991, -3.705, -12.688], [-3.39, -8.1, -12.631], [-2.864, -1.557, -12.612], [-1.582, -10.213, -12.57], [-0.881, -7.692, -11.538], [-2.816, -5.464, -11.51], [-4.674, -3.349, -11.499], [-0.289, -1.206, -11.483], [1.001, -9.84, -11.476], [-0.29, -5.195, -10.437], [1.607, -7.217, -10.308], [-2.267, -3.014, -10.298], [-4.133, -0.771, -10.085], [-2.773, -9.263, -10.077], [-1.708, -0.673, -9.57], [0.069, -2.882, -9.588], [-0.314, -9.119, -9.559], [-2.118, -6.839, -9.56], [-4.155, -4.832, -9.377], [-3.177, -3.706, -7.827], [1.588, -6.171, -7.787], [-1.603, -6.347, -7.775], [0.017, -3.506, -7.776], [-4.622, -0.918, -7.693], [-3.092, -8.978, -7.687], [-0.007, -8.958, -7.724], [-1.541, -0.864, -7.722], [1.576, -8.038, -7.262], [-0.033, -5.368, -7.268], [-1.622, -2.701, -7.252], [-3.06, -10.757, -7.186], [-4.626, -2.671, -7.143], [-3.116, -0.002, -7.138], [-1.566, -8.118, -7.098], [-3.073, -5.415, -7.057], [-1.545, -8.069, -5.227], [-3.098, -5.384, -5.212], [-4.655, -2.701, -5.25], [1.551, -8.049, -5.307], [-0.018, -5.374, -5.328], [-1.577, -2.698, -5.32], [-3.097, 0.007, -5.245], [0.005, -0.007, -5.258], [-3.119, -8.969, -4.694], [1.533, -6.277, -4.691], [-0.015, -3.586, -4.705], [0.018, -8.962, -4.679], [-1.539, -6.282, -4.663], [-3.107, -3.582, -4.665], [-4.657, -0.893, -4.681], [-1.546, -0.902, -4.693], [-3.106, -8.966, -2.781], [1.553, -6.276, -2.781], [0.0, -3.586, -2.781], [0.0, -8.966, -2.781], [-1.553, -6.276, -2.781], [-3.106, -3.586, -2.781], [-4.659, -0.897, -2.781], [-1.553, -0.897, -2.781], [-1.553, -8.069, -2.193], [-3.106, -5.38, -2.193], [-4.659, -2.69, -2.193], [1.553, -8.069, -2.193], [0.0, -5.38, -2.193], [-1.553, -2.69, -2.193], [-3.106, 0.0, -2.193], [0.0, 0.0, -2.193], [-1.553, -8.069, -0.294], [-3.106, -5.38, -0.294], [-4.659, -2.69, -0.294], [1.553, -8.069, -0.294], [0.0, -5.38, -0.294], [-1.553, -2.69, -0.294], [-3.106, 0.0, -0.294], [0.0, 0.0, -0.294], [-3.106, -8.966, 0.294], [1.553, -6.276, 0.294], [0.0, -3.586, 0.294], [0.0, -8.966, 0.294], [-1.553, -6.276, 0.294], [-3.106, -3.586, 0.294], [-4.659, -0.897, 0.294], [-1.553, -0.897, 0.294], [-3.106, -8.966, 2.193], [1.553, -6.276, 2.193], [0.0, -3.586, 2.193], [0.0, -8.966, 2.193], [-1.553, -6.276, 2.193], [-3.106, -3.586, 2.193], [-4.659, -0.897, 2.193], [-1.553, -0.897, 2.193], [-1.553, -8.069, 2.781], [-3.106, -5.38, 2.781], [-4.659, -2.69, 2.781], [1.553, -8.069, 2.781], [0.0, -5.38, 2.781], [-1.553, -2.69, 2.781], [-3.106, 0.0, 2.781], [0.0, 0.0, 2.781], [-1.562, -8.068, 4.678], [-3.112, -5.378, 4.676], [-4.664, -2.688, 4.676], [1.547, -8.068, 4.683], [-0.005, -5.376, 4.682], [-1.558, -2.686, 4.68], [-3.114, 0.001, 4.679], [-0.006, 0.001, 4.68], [-3.112, -8.968, 5.275], [1.548, -6.273, 5.272], [-0.004, -3.58, 5.273], [-0.01, -8.966, 5.269], [-1.561, -6.276, 5.267], [-3.113, -3.585, 5.269], [-4.666, -0.898, 5.274], [-1.562, -0.892, 5.274], [-3.116, -3.587, 7.161], [-1.566, -6.275, 7.162], [-0.02, -8.963, 7.164], [-4.673, -0.902, 7.171], [-0.008, -3.576, 7.172], [-1.572, -0.888, 7.174], [1.544, -6.272, 7.175], [-3.119, -8.971, 7.178], [-0.02, -5.372, 7.742], [-1.572, -2.685, 7.754], [-3.131, 0.006, 7.771], [-1.567, -8.063, 7.767], [1.532, -8.073, 7.745], [-3.108, -5.37, 7.77], [-4.658, -2.689, 7.784], [-6.222, -0.01, 7.774], [-0.03, -5.36, 9.635], [-1.584, -2.674, 9.644], [-3.153, 0.017, 9.666], [-1.582, -8.06, 9.665], [-3.105, -5.377, 9.671], [1.524, -8.075, 9.64], [-4.64, -2.708, 9.686], [-6.216, -0.031, 9.682], [1.547, -6.245, 10.218], [-0.015, -3.557, 10.264], [-1.61, -0.901, 10.289], [-3.113, -8.965, 10.26], [-0.066, -8.979, 10.336], [-1.597, -6.298, 10.344], [-3.112, -3.612, 10.386], [-4.657, -0.929, 10.388], [1.409, -7.893, 12.155], [-0.063, -5.496, 12.202], [2.708, -10.359, 12.335], [-1.5, -3.119, 12.398], [-2.851, -0.694, 12.587], [-5.326, -2.059, 12.622], [-0.981, -9.056, 12.872], [-3.874, -4.51, 12.838], [-2.382, -6.831, 12.938], [0.346, -6.905, 14.417], [-1.495, -4.777, 14.414], [-3.3, -2.506, 14.411], [-5.102, -0.225, 14.456], [2.3, -8.888, 14.463], [1.004, -4.288, 15.43], [-0.796, -2.132, 15.41], [-3.379, -6.394, 15.523], [0.464, -10.681, 15.48], [-1.453, -8.507, 15.587], [-0.852, -5.979, 16.788], [-2.695, -3.854, 16.738], [1.043, -8.151, 16.794], [-4.522, -1.727, 16.709], [2.939, -10.34, 16.738], [-2.039, -1.34, 17.889], [-0.805, -9.968, 17.944], [-0.198, -3.461, 17.878], [-2.7, -7.79, 17.963], [1.642, -5.609, 17.912], [-3.963, -3.111, 19.15], [-5.799, -0.979, 19.146], [-2.124, -5.255, 19.156], [1.655, -9.596, 19.14], [-0.246, -7.42, 19.152], [0.4, -4.855, 20.27], [-1.422, -2.735, 20.275], [-3.97, -6.986, 20.28], [-3.271, -0.596, 20.286], [-2.074, -9.157, 20.302]]}}, {"contact_face": "(110)", "contact_strains_percent": [-2.4, -3.5], "area_angstrom2": 58.5, "formula": "Al63N63Nb18Pt36", "electron_barrier_eV": 3.01, "hole_barrier_eV": 2.59, "interface_energy_J_per_m2": 2.06, "rough_electron_barrier_at_the_opposite_face_eV": 3.19, "k_mesh": [4, 4, 1], "largest_force_eV_per_angstrom": 0.09, "relaxation_settled": true, "thickest_mixed_layer_angstrom": 0.0, "contact_atoms": 54, "contact_atoms_over_3.6_angstrom_from_the_semiconductors": 36, "structure_from_the_learned_potential": {"lattice_angstrom": [[-1.553, 8.069, 0.0], [-6.212, -5.38, 0.0], [-0.893, -4.929, 37.48]], "species": ["Pt", "Pt", "Pt", "Nb", "Pt", "Nb", "Pt", "Nb", "Pt", "Pt", "Pt", "Pt", "Pt", "Pt", "Pt", "Nb", "Nb", "Nb", "N", "N", "N", "N", "N", "N", "N", "Al", "Al", "Al", "Al", "Al", "Al", "Al", "N", "N", "N", "N", "N", "N", "N", "Al", "Al", "Al", "Al", "Al", "Al", "Al", "N", "N", "N", "N", "N", "N", "N", "Al", "Al", "Al", "Al", "Al", "Al", "Al", "N", "N", "N", "N", "N", "N", "N", "Al", "Al", "Al", "Al", "Al", "Al", "Al", "N", "N", "N", "N", "N", "N", "N", "Al", "Al", "Al", "Al", "Al", "Al", "Al", "N", "N", "N", "N", "N", "N", "N", "Al", "Al", "Al", "Al", "Al", "Al", "Al", "N", "N", "N", "N", "N", "N", "N", "Al", "Al", "Al", "Al", "Al", "Al", "Al", "N", "N", "N", "N", "N", "N", "N", "Al", "Al", "Al", "Al", "Al", "Al", "Al", "N", "N", "N", "N", "N", "N", "N", "Al", "Al", "Al", "Al", "Al", "Al", "Al", "Pt", "Pt", "Pt", "Pt", "Pt", "Pt", "Nb", "Nb", "Nb", "Pt", "Pt", "Pt", "Pt", "Nb", "Pt", "Pt", "Nb", "Nb", "Nb", "Nb", "Nb", "Pt", "Pt", "Pt", "Pt", "Pt", "Pt", "Nb", "Nb", "Nb", "Pt", "Pt", "Pt", "Pt", "Pt", "Pt"], "cartesian_positions_angstrom": [[-1.946, 7.458, -15.001], [-4.998, -1.467, -14.765], [-3.497, 3.056, -15.308], [-4.006, 5.744, -15.178], [-2.996, 0.407, -15.313], [-5.54, 1.245, -14.775], [-6.1, 3.948, -14.727], [-0.957, 2.104, -14.837], [-1.432, 4.849, -14.595], [-0.473, 0.703, -12.562], [-2.723, -0.956, -12.873], [-5.54, 2.527, -12.483], [-3.694, 4.508, -12.857], [-5.455, -0.171, -12.447], [-1.254, 3.29, -12.422], [-4.694, -2.784, -12.35], [-3.156, 1.518, -12.008], [-1.711, 6.138, -11.937], [-4.644, -2.722, -10.312], [-1.583, 7.946, -10.303], [-6.302, 0.018, -10.293], [-2.999, 5.436, -10.263], [-3.124, 0.138, -10.227], [-4.566, 2.63, -10.244], [-1.636, 2.63, -10.218], [-4.673, -0.857, -9.77], [-6.249, -3.666, -9.768], [-4.572, 4.466, -9.773], [-6.173, 1.808, -9.686], [-1.622, -0.853, -9.647], [-1.56, 4.413, -9.617], [-3.115, 1.814, -9.405], [-4.665, -0.892, -7.846], [-6.215, -3.606, -7.842], [-4.64, 4.483, -7.846], [-6.205, 1.8, -7.787], [-1.577, -0.89, -7.762], [-1.542, 4.464, -7.747], [-3.105, 1.801, -7.603], [-4.656, -2.695, -7.243], [-0.005, -0.004, -7.186], [-3.106, 5.377, -7.181], [-6.202, 0.003, -7.182], [-4.684, 2.721, -7.136], [-3.128, -0.027, -7.131], [-1.512, 2.684, -7.121], [-4.658, -2.691, -5.323], [-6.207, 0.002, -5.288], [-3.116, -0.015, -5.256], [-4.671, 2.703, -5.259], [-0.002, -0.001, -5.289], [-1.535, 2.688, -5.25], [-3.107, 5.376, -5.286], [-6.199, -3.591, -4.674], [-1.55, 4.486, -4.675], [-4.667, -0.907, -4.674], [-6.216, 1.793, -4.673], [-1.552, -0.901, -4.675], [-3.108, 1.793, -4.679], [-4.663, 4.493, -4.675], [-6.212, -3.586, -2.781], [-1.553, 4.483, -2.781], [-4.659, -0.897, -2.781], [-6.212, 1.793, -2.781], [-1.553, -0.897, -2.781], [-3.106, 1.793, -2.781], [-4.659, 4.483, -2.781], [-4.659, -2.69, -2.193], [-6.212, 0.0, -2.193], [-3.106, 0.0, -2.193], [-4.659, 2.69, -2.193], [0.0, 0.0, -2.193], [-1.553, 2.69, -2.193], [-3.106, 5.38, -2.193], [-4.659, -2.69, -0.294], [-6.212, 0.0, -0.294], [-3.106, 0.0, -0.294], [-4.659, 2.69, -0.294], [0.0, 0.0, -0.294], [-1.553, 2.69, -0.294], [-3.106, 5.38, -0.294], [-6.212, -3.586, 0.294], [-1.553, 4.483, 0.294], [-4.659, -0.897, 0.294], [-6.212, 1.793, 0.294], [-1.553, -0.897, 0.294], [-3.106, 1.793, 0.294], [-4.659, 4.483, 0.294], [-6.212, -3.586, 2.193], [-1.553, 4.483, 2.193], [-4.659, -0.897, 2.193], [-6.212, 1.793, 2.193], [-1.553, -0.897, 2.193], [-3.106, 1.793, 2.193], [-4.659, 4.483, 2.193], [-4.659, -2.69, 2.781], [-6.212, 0.0, 2.781], [-3.106, 0.0, 2.781], [-4.659, 2.69, 2.781], [0.0, 0.0, 2.781], [-1.553, 2.69, 2.781], [-3.106, 5.38, 2.781], [-4.657, -2.685, 4.692], [-6.223, -0.002, 4.688], [-3.104, -0.004, 4.684], [-4.661, 2.685, 4.695], [-0.005, -0.001, 4.687], [-1.551, 2.703, 4.682], [-3.095, 5.373, 4.682], [-6.22, -3.583, 5.255], [-1.554, 4.485, 5.3], [-4.668, -0.883, 5.262], [-6.222, 1.786, 5.265], [-1.555, -0.91, 5.265], [-3.09, 1.793, 5.254], [-4.647, 4.489, 5.254], [-4.64, 4.491, 7.157], [-6.222, -3.582, 7.154], [-6.228, 1.785, 7.182], [-1.561, -0.927, 7.172], [-4.677, -0.868, 7.173], [-3.071, 1.793, 7.15], [-1.551, 4.49, 7.253], [-0.03, 0.007, 7.721], [-4.659, -2.681, 7.671], [-4.64, 2.68, 7.659], [-3.096, 0.002, 7.724], [-3.115, 5.377, 7.825], [-6.212, 0.012, 7.809], [-1.541, 2.685, 7.805], [-4.642, -2.673, 9.545], [-0.061, 0.016, 9.621], [-4.628, 2.651, 9.527], [-3.085, -0.0, 9.617], [-3.15, 5.35, 9.84], [-6.203, 0.042, 9.864], [-1.522, 2.674, 9.758], [-4.764, 4.376, 10.193], [-6.232, 1.922, 10.164], [-6.109, -3.574, 10.281], [-1.57, -0.873, 10.39], [-4.581, -0.933, 10.265], [-3.12, 1.772, 10.287], [-1.568, 4.45, 10.472], [-6.178, 3.345, 12.294], [-3.091, -0.296, 12.557], [-2.026, 6.952, 12.96], [-5.224, -2.106, 12.521], [-3.622, 2.392, 12.694], [-1.56, 4.223, 13.004], [-5.717, 0.584, 12.632], [-4.06, 5.145, 12.888], [-1.055, 1.529, 13.134], [-5.778, 2.038, 14.833], [-3.666, 3.844, 15.198], [-2.615, -1.549, 15.185], [-0.538, 0.269, 15.518], [-3.158, 1.143, 15.212], [-5.259, -0.64, 14.907], [-1.066, 2.926, 15.542], [-4.721, -3.336, 15.026], [-1.568, 5.642, 15.461], [-5.198, 0.754, 17.373], [-0.508, 1.65, 17.869], [-3.639, 5.245, 17.676], [-4.683, -1.96, 17.315], [-1.53, 7.011, 17.938], [-3.114, 2.528, 17.681], [-5.723, 3.454, 17.306], [-1.022, 4.365, 17.95], [-2.597, -0.134, 17.674], [-7.318, 0.347, 20.286], [-2.659, 1.238, 20.131], [-4.213, -3.225, 19.84], [-6.759, -2.366, 20.345], [-2.145, -1.443, 20.228], [-5.255, 2.121, 19.738], [-6.264, -5.006, 20.323], [-3.173, 3.964, 20.112], [-4.738, -0.52, 19.744]]}, "structure_relaxed_in_r2scan": {"lattice_angstrom": [[-1.553, 8.069, 0.0], [-6.212, -5.38, 0.0], [-0.693, -4.596, 37.504]], "species": ["Pt", "Pt", "Pt", "Nb", "Pt", "Nb", "Pt", "Nb", "Pt", "Pt", "Pt", "Pt", "Pt", "Pt", "Pt", "Nb", "Nb", "Nb", "N", "N", "N", "N", "N", "N", "N", "Al", "Al", "Al", "Al", "Al", "Al", "Al", "N", "N", "N", "N", "N", "N", "N", "Al", "Al", "Al", "Al", "Al", "Al", "Al", "N", "N", "N", "N", "N", "N", "N", "Al", "Al", "Al", "Al", "Al", "Al", "Al", "N", "N", "N", "N", "N", "N", "N", "Al", "Al", "Al", "Al", "Al", "Al", "Al", "N", "N", "N", "N", "N", "N", "N", "Al", "Al", "Al", "Al", "Al", "Al", "Al", "N", "N", "N", "N", "N", "N", "N", "Al", "Al", "Al", "Al", "Al", "Al", "Al", "N", "N", "N", "N", "N", "N", "N", "Al", "Al", "Al", "Al", "Al", "Al", "Al", "N", "N", "N", "N", "N", "N", "N", "Al", "Al", "Al", "Al", "Al", "Al", "Al", "N", "N", "N", "N", "N", "N", "N", "Al", "Al", "Al", "Al", "Al", "Al", "Al", "Pt", "Pt", "Pt", "Pt", "Pt", "Pt", "Nb", "Nb", "Nb", "Pt", "Pt", "Pt", "Pt", "Nb", "Pt", "Pt", "Nb", "Nb", "Nb", "Nb", "Nb", "Pt", "Pt", "Pt", "Pt", "Pt", "Pt", "Nb", "Nb", "Nb", "Pt", "Pt", "Pt", "Pt", "Pt", "Pt"], "cartesian_positions_angstrom": [[-2.07, 7.14, -14.83], [-5.068, -1.763, -14.745], [-3.565, 2.771, -15.394], [-4.077, 5.453, -15.248], [-3.077, 0.134, -15.296], [-5.631, 0.953, -14.787], [-6.185, 3.663, -14.785], [-1.029, 1.821, -14.742], [-1.519, 4.505, -14.529], [-0.513, 0.423, -12.419], [-2.776, -1.293, -12.939], [-5.644, 2.235, -12.505], [-3.86, 4.139, -12.978], [-5.607, -0.459, -12.444], [-1.464, 2.98, -12.264], [-4.793, -3.04, -12.351], [-3.305, 1.101, -12.187], [-1.909, 5.804, -12.12], [-4.631, -2.709, -10.317], [-1.572, 8.094, -10.184], [-6.267, 0.007, -10.258], [-2.99, 5.457, -10.248], [-3.128, 0.159, -10.29], [-4.619, 2.67, -10.208], [-1.549, 2.722, -10.074], [-4.668, -0.855, -9.77], [-6.215, -3.581, -9.648], [-4.568, 4.489, -9.772], [-6.203, 1.819, -9.705], [-1.583, -0.818, -9.683], [-1.53, 4.489, -9.564], [-3.101, 1.883, -9.506], [-4.649, -0.875, -7.826], [-6.19, -3.565, -7.743], [-4.635, 4.512, -7.819], [-6.211, 1.809, -7.771], [-1.575, -0.863, -7.769], [-1.542, 4.509, -7.69], [-3.1, 1.818, -7.659], [-4.633, -2.666, -7.205], [0.001, 0.012, -7.187], [-3.108, 5.411, -7.175], [-6.188, 0.026, -7.174], [-4.675, 2.73, -7.175], [-3.117, 0.009, -7.155], [-1.525, 2.71, -7.132], [-4.648, -2.674, -5.288], [-6.196, 0.013, -5.27], [-3.11, 0.006, -5.26], [-4.664, 2.713, -5.269], [-0.001, 0.007, -5.276], [-1.542, 2.7, -5.244], [-3.106, 5.395, -5.27], [-6.2, -3.579, -4.686], [-1.547, 4.498, -4.686], [-4.656, -0.891, -4.676], [-6.21, 1.806, -4.684], [-1.552, -0.885, -4.681], [-3.108, 1.806, -4.687], [-4.656, 4.499, -4.68], [-6.212, -3.586, -2.781], [-1.553, 4.483, -2.781], [-4.659, -0.897, -2.781], [-6.212, 1.793, -2.781], [-1.553, -0.897, -2.781], [-3.106, 1.793, -2.781], [-4.659, 4.483, -2.781], [-4.659, -2.69, -2.193], [-6.212, 0.0, -2.193], [-3.106, 0.0, -2.193], [-4.659, 2.69, -2.193], [0.0, 0.0, -2.193], [-1.553, 2.69, -2.193], [-3.106, 5.38, -2.193], [-4.659, -2.69, -0.294], [-6.212, 0.0, -0.294], [-3.106, 0.0, -0.294], [-4.659, 2.69, -0.294], [0.0, 0.0, -0.294], [-1.553, 2.69, -0.294], [-3.106, 5.38, -0.294], [-6.212, -3.586, 0.294], [-1.553, 4.483, 0.294], [-4.659, -0.897, 0.294], [-6.212, 1.793, 0.294], [-1.553, -0.897, 0.294], [-3.106, 1.793, 0.294], [-4.659, 4.483, 0.294], [-6.212, -3.586, 2.193], [-1.553, 4.483, 2.193], [-4.659, -0.897, 2.193], [-6.212, 1.793, 2.193], [-1.553, -0.897, 2.193], [-3.106, 1.793, 2.193], [-4.659, 4.483, 2.193], [-4.659, -2.69, 2.781], [-6.212, 0.0, 2.781], [-3.106, 0.0, 2.781], [-4.659, 2.69, 2.781], [0.0, 0.0, 2.781], [-1.553, 2.69, 2.781], [-3.106, 5.38, 2.781], [-4.664, -2.687, 4.684], [-6.229, -0.003, 4.681], [-3.111, -0.006, 4.678], [-4.668, 2.683, 4.688], [-0.011, -0.004, 4.681], [-1.556, 2.701, 4.676], [-3.101, 5.37, 4.676], [-6.227, -3.586, 5.261], [-1.559, 4.482, 5.31], [-4.676, -0.886, 5.267], [-6.229, 1.782, 5.273], [-1.562, -0.915, 5.27], [-3.096, 1.791, 5.257], [-4.654, 4.487, 5.259], [-4.652, 4.488, 7.15], [-6.236, -3.588, 7.149], [-6.241, 1.779, 7.178], [-1.575, -0.934, 7.164], [-4.694, -0.874, 7.164], [-3.082, 1.788, 7.14], [-1.563, 4.483, 7.248], [-0.047, 0.0, 7.736], [-4.674, -2.686, 7.687], [-4.65, 2.675, 7.669], [-3.113, -0.004, 7.731], [-3.126, 5.371, 7.843], [-6.224, 0.004, 7.839], [-1.555, 2.677, 7.824], [-4.661, -2.684, 9.539], [-0.092, 0.006, 9.617], [-4.644, 2.647, 9.516], [-3.114, -0.003, 9.596], [-3.157, 5.344, 9.83], [-6.222, 0.033, 9.85], [-1.542, 2.663, 9.757], [-4.779, 4.37, 10.188], [-6.25, 1.922, 10.161], [-6.128, -3.588, 10.296], [-1.609, -0.872, 10.38], [-4.597, -0.95, 10.29], [-3.148, 1.759, 10.284], [-1.578, 4.434, 10.485], [-6.235, 3.324, 12.29], [-3.135, -0.344, 12.546], [-2.071, 6.95, 13.107], [-5.303, -2.132, 12.571], [-3.683, 2.367, 12.689], [-1.622, 4.2, 13.06], [-5.772, 0.57, 12.643], [-4.117, 5.136, 12.919], [-1.153, 1.512, 13.242], [-5.831, 2.048, 14.811], [-3.69, 3.833, 15.182], [-2.639, -1.559, 15.214], [-0.55, 0.268, 15.606], [-3.159, 1.137, 15.225], [-5.3, -0.627, 14.894], [-1.102, 2.932, 15.62], [-4.785, -3.331, 15.05], [-1.59, 5.632, 15.556], [-5.031, 0.827, 17.317], [-0.334, 1.712, 17.906], [-3.504, 5.297, 17.747], [-4.52, -1.883, 17.28], [-1.336, 7.076, 17.981], [-2.938, 2.597, 17.774], [-5.55, 3.508, 17.279], [-0.811, 4.428, 17.972], [-2.424, -0.08, 17.739], [-7.209, 0.384, 20.283], [-2.486, 1.293, 20.19], [-4.016, -3.184, 19.791], [-6.591, -2.316, 20.343], [-1.994, -1.402, 20.37], [-5.128, 2.179, 19.726], [-6.139, -4.965, 20.363], [-3.041, 3.984, 20.288], [-4.551, -0.454, 19.72]]}}], "notes_on_the_results": {"known_limit": "This design's search didn't favour stoichiometric faces.", "notes": ["the chemical potentials given are in the middle of the range that the two crystals allow; the search could add or remove atoms at those, as if from a reservoir, and the interface energy includes what that gained; had the two crystals been their only source, with pure elements left over, the same cells would give about 2.9 J/m², or less if those elements reacted in turn"]}, "run_times": ["structure search with the learned potential PET-MAD, 7 runs (126 to 196 atoms): 624 to 1,155 s each on 16 vCPUs (AMD EPYC).", "r²SCAN relaxation in our DFT code, 2 runs (180 to 187 atoms): 230 to 516 s each on 16 vCPUs (AMD EPYC).", "r²SCAN single point in our DFT code (187 atoms): 669 s on 16 vCPUs (AMD EPYC).", "r²SCAN single point in our DFT code (180 atoms): 212 s on 16 vCPUs (AMD EPYC)."]}